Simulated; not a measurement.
{"formula": "YCoTeO6", "space_group": "P-31c", "property": "effective masses", "method": {"name": "r²SCAN+U without spin–orbit coupling or phonons, as the bare bands' conductivity masses, averaged over each edge's carriers at 300 K", "program": "The DFT code and BoltzTraP2 26.3.1"}, "notes": ["A carrier's mass is the harmonic mean over directions.", "The distance to the next band is the least at one k-point, among the states within 0.1 eV of the edge.", "Coordinates of k are in the reciprocal axes of the conventional cell.", "The remaining notes are on the crystal's structure and ground state.", "In a compound of low-spin Fe, Co or Ni without moments, the gap in r²SCAN+U can be too wide as well as too narrow."], "caution": "Some of these results are doubtful; see the notes after them.", "values": {"electron_mass_mₑ": 5.9, "electron_masses_by_direction_mₑ": {"in the ab plane": 5.1, "along c": 9.0}, "electron_density_of_states_mass_mₑ": 15, "effective_density_of_conduction_states_at_300_K_per_cm3": 1.5e+21, "conduction_bottom_at": "near k = (0.25, 0.25, 0.43)", "distance_to_the_next_conduction_band_eV": 0.0, "hole_mass_mₑ": 5.8, "hole_masses_by_direction_mₑ": {"in the ab plane": 7.7, "along c": 3.9}, "hole_density_of_states_mass_mₑ": 15, "effective_density_of_valence_states_at_300_K_per_cm3": 1.5e+21, "valence_top_at": "near k = (0.57, −0.26, 0.39)", "distance_to_the_next_valence_band_eV": 0.0}, "structure": {"cell": {"a": 5.005, "c": 9.824}, "sites": [["Y", "2b", 0, 0, 0], ["Co", "2c", "1/3", "2/3", 0.25], ["Te", "2d", "2/3", "1/3", 0.25], ["O", "12i", 0.0021, 0.3646, 0.1418]], "relaxed_in": "r²SCAN+U (U = 2.3 eV on Co)", "starting_structure": "a guess, made by putting other elements into another crystal's structure, and relaxing or resizing it with learned potentials"}, "ground_state": {"method": "r²SCAN+U", "program": "dft", "energy_above_hull_meV_per_atom": 0, "magnetic_order": "none"}, "notes_on_the_results": {"notes": ["The conduction band comes within 0.02 eV of its bottom at a point near k = (0.57, −0.26, 0.39) too."], "on_the_method": {"known_error": "We have no test on bands as narrow as its electrons' and holes', whose masses depend strongly on the functional and the U, and whose real carriers often hop as small polarons."}}, "run_times": {"this_property": ["r²SCAN+U single point with band energies, 5 runs (18 atoms, 256 k-points): from 11 s (bands at 40 k-points) to 27 s (bands at 320 k-points) on 16 vCPUs (AMD EPYC), summing to 89 s.", "r²SCAN+U single point with band energies (18 atoms, 256 k-points, bands at 2 k-points): 18 s on 4 vCPUs (AMD EPYC).", "BoltzTraP2, band interpolation and Boltzmann transport (18 atoms, 8 bands, 260 irreducible k-points): 7 s on 4 vCPUs (AMD EPYC).", "Together these used 25 vCPU-minutes."]}}